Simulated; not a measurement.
{"material": "Hf0.5Zr0.5O2 with V on 12.5% of the cation sites and N on 6.25% of the anion sites, stress-free", "wanted": "its permittivity, stiffness and piezoelectric constants", "series": ["Hf0.5Zr0.5O2 with 4 X on cation sites and 4 N on anion sites, in a cell of 32 formula units, stress-free: the element X changes", "Hf0.5Zr0.5O2 with n V on cation sites and n N on anion sites, in a cell of 32 formula units, stress-free: the number n changes", "Fluorite oxides with 4 V on cation sites and 4 N on anion sites, in a cell of 32 formula units, stress-free: the host changes"], "method": "Plane-wave PAW DFT in our DFT code, at 0 K, in a neutral periodic cell of 32 formula units, Hf14Zr14V4O60N4, with a smooth cutoff centred at 570 eV (510 in HSE06). Structures were searched with the learned potential PET-MAD, and relaxed on the forces of r²SCAN+rVV10. The cations are in one fixed quasi-random arrangement. Vacancies and guest anions are on the lowest sites that a search of each stress-free phase found. The search for the tetragonal phase leans against forms in which Hf and Zr lose their eighth bond, so such a form can lie lower. The cell's edges are relaxed and its angles held, but for the monoclinic one. Values in r²SCAN, PBEsol, LDA and HSE06 are each relaxed again in that functional, on its own lattice. Gaps are between the last filled and the first empty level on four k-points that include Γ, after a search for lower electronic states. Optical permittivities and Born charges are by perturbation theory, on k-points that our DFT code refines. The ions' harmonic response, the stiffness and the Berry phases are by finite differences on the k-point (¼, ¼, ¼), and in HSE06 on those four points.", "definitions": "Permittivities are relative and at fixed strain, stiffnesses are at fixed field, and piezoelectric constants are the proper ones. All are those of one domain, with no part from moving walls, hopping defects or a change of phase. Axes 1, 2 and 3 are x, y and z, which lie along or near each cell's a, b and c. In the polar phase a is the long axis, and c points along the polarisation as counted from the fluorite structure. The tetragonal phase has a cell like the fluorite's, and its fourfold axis is that of its largest shift, which is usually a. d33f is along c, with the plane across it clamped. A mean is a third of the trace. The effective polar frequency is that at which one vibration with all the Born charges' strength would give the ions' part of the permittivity. The shifts are means along axis 3, for a field or a strain along it, and linearity is tested only there. Coordinations are Hoppe's effective ones.", "known_errors": ["Mean errors of r²SCAN+rVV10 against measurements at room temperature, with marks that were set beforehand: monoclinic and polar fluorites' static permittivity, 17% on 4 values (mark 25%); bulk yttria-stabilised zirconia's static permittivity, 21% on 4 values (mark 20%) and 44% on 1 change with doping, which misses; doped tetragonal and cubic films' static permittivity, 41% on 6 values (mark 25%), which misses; yttria-stabilised zirconia's optical permittivity, 9% on 1 value (mark 10%).", "For HfO2 and its alloys alone, the sizes were off by these amounts: static permittivity −31 to +145% (8 values).", "For ZrO2 and its alloys alone, the sizes were off by these amounts: static permittivity −11 to +27% (6 values); optical permittivity +9% (1 value).", "Laboratories differ by up to about half on these permittivities. Stiffnesses, piezoelectric constants, strained films and uncompensated vacancies weren't checked against measurements.", "Against denser k-meshes, in one or two doped cells, the semilocal permittivities, stiffnesses and e33 moved by 0.2% at most, and the shears' e by under 2%, but the one k-point splits tetragonal HfO2's two equal principal values by up to 6%.", "In 16 polar cells VASP, along our DFT code's patterns of shifts, differed on average by 2.9% in the ions' part of ε33, 3.7% in e33 and 0.6% in C33.", "In 3 doped hafnias, the standard deviation between two or three quasi-random arrangements was 0 to 2% in the monoclinic phase's mean static permittivity, 1 to 5% in the polar one's, 18 to 39% in the tetragonal one's and 7 to 43% in e33.", "In 5 doped zirconias, the standard deviation between two or three quasi-random arrangements was 0 to 1% in the monoclinic phase's mean static permittivity, 1 to 10% in the polar one's, 2 to 7% in the tetragonal one's and 3 to 32% in e33."], "doubts": ["Some of these results are doubtful; see the notes after them."], "phases": {"polar orthorhombic (Pca2₁)": {"mean_static_permittivity": {"r²SCAN+rVV10": 28.1, "r²SCAN": 28.6, "PBEsol": 29.8, "LDA": 27.5, "HSE06": 27.7}, "static_permittivity_11_22_33": {"r²SCAN+rVV10": [20.8, 31.3, 32.3], "r²SCAN": [21.2, 31.6, 33.1], "PBEsol": [22.2, 33.9, 33.4], "LDA": [21.4, 30.2, 31.0], "HSE06": [20.5, 30.2, 32.5]}, "mean_optical_permittivity": {"r²SCAN+rVV10": 5.25, "r²SCAN": 5.21, "PBEsol": 5.75, "LDA": 5.79, "HSE06": 4.77}, "e33_C_per_m2": {"r²SCAN+rVV10": -2.04, "r²SCAN": -2.06, "PBEsol": -1.97, "LDA": -2.13, "HSE06": -2.23}, "e31_C_per_m2": {"r²SCAN+rVV10": -3.03, "r²SCAN": -3.04, "PBEsol": -2.98, "LDA": -2.73, "HSE06": -3.34}, "e32_C_per_m2": {"r²SCAN+rVV10": -1.9, "r²SCAN": -1.5, "PBEsol": -1.95, "LDA": -2.19, "HSE06": -1.38}, "e15_C_per_m2": {"r²SCAN+rVV10": -0.51, "r²SCAN": -0.53, "PBEsol": -0.5, "LDA": -0.44, "HSE06": -0.62}, "e24_C_per_m2": {"r²SCAN+rVV10": 0.6, "r²SCAN": 0.59, "PBEsol": 0.63, "LDA": 0.78, "HSE06": 0.42}, "d33_pm_per_V": {"r²SCAN+rVV10": -3.0, "r²SCAN": -4.2, "PBEsol": -2.6, "LDA": -2.9, "HSE06": -5.6}, "d31_pm_per_V": {"r²SCAN+rVV10": -11.1, "r²SCAN": -12.5, "PBEsol": -11.7, "LDA": -7.9, "HSE06": -16.6}, "d32_pm_per_V": {"r²SCAN+rVV10": -1.5, "r²SCAN": 1.0, "PBEsol": -2.3, "LDA": -2.9, "HSE06": 2.8}, "d15_pm_per_V": {"r²SCAN+rVV10": -12.5, "r²SCAN": -14.8, "PBEsol": -14.4, "LDA": -8.2, "HSE06": -20.4}, "d24_pm_per_V": {"r²SCAN+rVV10": 7.3, "r²SCAN": 7.9, "PBEsol": 7.8, "LDA": 10.4, "HSE06": 5.5}, "d33f_pm_per_V": {"r²SCAN+rVV10": -5.71, "r²SCAN": -5.85, "PBEsol": -5.86, "LDA": -5.94, "HSE06": -6.37}, "C11_C22_C33_GPa": {"r²SCAN+rVV10": [259, 371, 365], "r²SCAN": [235, 372, 351], "PBEsol": [249, 351, 348], "LDA": [294, 367, 368], "HSE06": [206, 375, 344]}, "C23_C13_C12_GPa": {"r²SCAN+rVV10": [130, 77, 108], "r²SCAN": [132, 61, 110], "PBEsol": [125, 79, 103], "LDA": [128, 97, 116], "HSE06": [129, 42, 104]}, "C44_C55_C66_GPa": {"r²SCAN+rVV10": [77, 43, 91], "r²SCAN": [75, 36, 83], "PBEsol": [71, 38, 85], "LDA": [77, 56, 99], "HSE06": [77, 30, 82]}, "Hill_bulk_and_shear_moduli_GPa": {"r²SCAN+rVV10": [175, 82], "r²SCAN": [167, 76], "PBEsol": [168, 75], "LDA": [187, 88], "HSE06": [153, 72]}, "gap_eV": {"r²SCAN+rVV10": 2.37, "r²SCAN": 2.42, "PBEsol": 2.07, "LDA": 1.96, "HSE06": 3.85}, "lattice_constants_A": {"r²SCAN+rVV10": [5.298, 5.009, 5.056], "r²SCAN": [5.328, 5.018, 5.072], "PBEsol": [5.287, 5.005, 5.047], "LDA": [5.223, 4.967, 5.005], "HSE06": [5.33, 5.007, 5.07]}, "what_explains_them_in_r²SCAN+rVV10": {"volume_per_cation_site_A3": 33.54, "density_g_per_cm3": 7.729, "by_element": {"V": {"coordination": 4.0, "bond_A": 1.812, "bader_charge_e": 2.19, "mean_born_charge_e": 4.67, "shift_against_O_pm_per_MV_per_cm": 0.58, "shift_against_O_pm_per_percent_of_strain": -0.61}, "Hf": {"coordination": 6.4, "bond_A": 2.12, "bader_charge_e": 2.72, "mean_born_charge_e": 5.35, "shift_against_O_pm_per_MV_per_cm": 1.09, "shift_against_O_pm_per_percent_of_strain": -1.28}, "Zr": {"coordination": 6.3, "bond_A": 2.128, "bader_charge_e": 2.68, "mean_born_charge_e": 5.43, "shift_against_O_pm_per_MV_per_cm": 1.34, "shift_against_O_pm_per_percent_of_strain": -1.66}, "O": {"coordination": 3.1, "bond_A": 2.099, "bader_charge_e": -1.33, "mean_born_charge_e": -2.67}, "N": {"coordination": 1.0, "bond_A": 1.642, "bader_charge_e": -1.2, "mean_born_charge_e": -2.36, "shift_against_O_pm_per_MV_per_cm": -0.01, "shift_against_O_pm_per_percent_of_strain": -0.14}}, "largest_shear_stress_that_the_held_shape_leaves_GPa": 0.4, "anions'_mean_polar_shift_A": 0.186, "vacancies'_and_guest_anions'_sites": [{"what": "N", "bonded_sites": ["Hf", "V", "Zr"], "nearest_dopant_A": 2.0}, {"what": "N", "bonded_sites": ["Hf", "V", "V", "Zr"], "nearest_dopant_A": 2.1}, {"what": "N", "bonded_sites": ["V", "Zr", "Zr"], "nearest_dopant_A": 2.2}, {"what": "N", "bonded_sites": ["Hf", "V", "Zr"], "nearest_dopant_A": 2.0}], "effective_polar_frequency_per_cm": 284, "ions'_part_of_the_permittivity_33": {"linear": 27.0, "between fields of ±1 MV/cm": 27.1}, "with_the_ions_clamped": {"e33_C_per_m2": 0.53, "C33_GPa": 444}, "ions'_part_of_e33_C_per_m2": {"linear": -2.57, "between strains of ±0.5%": -2.57}}}, "tetragonal (P4₂/nmc)": {"mean_static_permittivity": {"r²SCAN+rVV10": 37.1, "r²SCAN": 37.8, "PBEsol": 38.8, "LDA": 38.9, "HSE06": 36.4}, "static_permittivity's_principal_values": {"r²SCAN+rVV10": [20.5, 42.1, 48.8], "r²SCAN": [20.4, 41.6, 51.4], "PBEsol": [22.0, 43.1, 51.2], "LDA": [21.7, 39.2, 56.0], "HSE06": [20.5, 40.1, 48.7]}, "mean_optical_permittivity": {"r²SCAN+rVV10": 5.31, "r²SCAN": 5.26, "PBEsol": 5.82, "LDA": 5.85, "HSE06": 4.83}, "Hill_bulk_and_shear_moduli_GPa": {"r²SCAN+rVV10": [155, 45]}, "gap_eV": {"r²SCAN+rVV10": 2.32, "r²SCAN": 2.42, "PBEsol": 2.03, "LDA": 1.94, "HSE06": 3.82}, "lattice_constants_A": {"r²SCAN+rVV10": [5.231, 5.046, 5.044], "r²SCAN": [5.266, 5.062, 5.051], "PBEsol": [5.219, 5.043, 5.037], "LDA": [5.149, 4.998, 5.007], "HSE06": [5.253, 5.054, 5.047]}, "share_of_Hf_and_Zr_with_eight_bonds_of_those_that_vacancies_allow": {"r²SCAN+rVV10": 0.54, "r²SCAN": 0.43, "PBEsol": 0.54, "LDA": 0.68, "HSE06": 0.5}, "what_explains_them_in_r²SCAN+rVV10": {"volume_per_cation_site_A3": 33.29, "density_g_per_cm3": 7.787, "by_element": {"V": {"coordination": 4.0, "bond_A": 1.795, "bader_charge_e": 2.2, "mean_born_charge_e": 4.78, "shift_against_O_pm_per_MV_per_cm": 0.99}, "Hf": {"coordination": 6.2, "bond_A": 2.117, "bader_charge_e": 2.73, "mean_born_charge_e": 5.38, "shift_against_O_pm_per_MV_per_cm": 1.72}, "Zr": {"coordination": 6.4, "bond_A": 2.141, "bader_charge_e": 2.69, "mean_born_charge_e": 5.47, "shift_against_O_pm_per_MV_per_cm": 1.35}, "O": {"coordination": 3.1, "bond_A": 2.093, "bader_charge_e": -1.33, "mean_born_charge_e": -2.69}, "N": {"coordination": 1.0, "bond_A": 1.667, "bader_charge_e": -1.24, "mean_born_charge_e": -2.47, "shift_against_O_pm_per_MV_per_cm": -0.23}}, "largest_shear_stress_that_the_held_shape_leaves_GPa": 1.6, "anions'_mean_tetragonal_shift_along_a_b_c_A": [0.35, 0.02, 0.05], "vacancies'_and_guest_anions'_sites": [{"what": "N", "bonded_sites": ["Hf", "Hf", "V", "Zr"], "nearest_dopant_A": 2.1}, {"what": "N", "bonded_sites": ["Hf", "V", "V", "Zr"], "nearest_dopant_A": 2.1}, {"what": "N", "bonded_sites": ["V", "Zr", "Zr", "Zr"], "nearest_dopant_A": 2.1}, {"what": "N", "bonded_sites": ["Hf", "V", "Zr", "Zr"], "nearest_dopant_A": 2.1}], "effective_polar_frequency_per_cm": 243, "ions'_part_of_the_permittivity_33": {"linear": 36.6, "between fields of ±1 MV/cm": 37.1}}}, "monoclinic (P2₁/c)": {"mean_static_permittivity": {"r²SCAN+rVV10": 20.2, "r²SCAN": 20.7, "PBEsol": 22.6, "LDA": 20.1, "HSE06": 19.8}, "static_permittivity's_principal_values": {"r²SCAN+rVV10": [16.5, 21.8, 22.4], "r²SCAN": [16.9, 22.0, 23.2], "PBEsol": [17.3, 23.4, 27.0], "LDA": [16.2, 21.6, 22.6], "HSE06": [16.5, 20.8, 22.1]}, "mean_optical_permittivity": {"r²SCAN+rVV10": 5.1, "r²SCAN": 5.06, "PBEsol": 5.59, "LDA": 5.62, "HSE06": 4.65}, "Hill_bulk_and_shear_moduli_GPa": {"r²SCAN+rVV10": [204, 87]}, "gap_eV": {"r²SCAN+rVV10": 2.3, "r²SCAN": 2.32, "PBEsol": 1.96, "LDA": 2.09, "HSE06": 3.77}, "lattice_constants_A": {"r²SCAN+rVV10": [5.332, 5.096, 5.133], "r²SCAN": [5.352, 5.112, 5.139], "PBEsol": [5.308, 5.086, 5.145], "LDA": [5.249, 5.039, 5.115], "HSE06": [5.343, 5.114, 5.128]}, "what_explains_them_in_r²SCAN+rVV10": {"angles_deg": [90.0, 90.0, 98.3], "volume_per_cation_site_A3": 34.5, "density_g_per_cm3": 7.513, "by_element": {"V": {"coordination": 4.0, "bond_A": 1.81, "bader_charge_e": 2.2, "mean_born_charge_e": 4.66, "shift_against_O_pm_per_MV_per_cm": 0.54}, "Hf": {"coordination": 6.6, "bond_A": 2.122, "bader_charge_e": 2.71, "mean_born_charge_e": 5.27, "shift_against_O_pm_per_MV_per_cm": 0.57}, "Zr": {"coordination": 6.4, "bond_A": 2.13, "bader_charge_e": 2.68, "mean_born_charge_e": 5.35, "shift_against_O_pm_per_MV_per_cm": 0.64}, "O": {"coordination": 3.2, "bond_A": 2.101, "bader_charge_e": -1.32, "mean_born_charge_e": -2.63}, "N": {"coordination": 1.0, "bond_A": 1.657, "bader_charge_e": -1.22, "mean_born_charge_e": -2.34, "shift_against_O_pm_per_MV_per_cm": 0.09}}, "largest_shear_stress_that_the_held_shape_leaves_GPa": 0.9, "vacancies'_and_guest_anions'_sites": [{"what": "N", "bonded_sites": ["Hf", "V", "Zr"], "nearest_dopant_A": 2.0}, {"what": "N", "bonded_sites": ["Hf", "V", "Zr"], "nearest_dopant_A": 2.0}, {"what": "N", "bonded_sites": ["Hf", "V", "Zr"], "nearest_dopant_A": 2.0}, {"what": "N", "bonded_sites": ["Hf", "Hf", "V"], "nearest_dopant_A": 2.1}], "effective_polar_frequency_per_cm": 344, "ions'_part_of_the_permittivity_33": {"linear": 16.5, "between fields of ±1 MV/cm": 16.5}}}}, "changes": {"from": "Hf0.5Zr0.5O2, stress-free", "the polar phase's mean static permittivity": {"r²SCAN+rVV10": 5.2, "r²SCAN": 5.0, "PBEsol": 5.6, "LDA": 4.8, "HSE06": 5.0, "methods_agree_on_the_sign": "yes"}, "the polar phase's e33, in C/m²": {"r²SCAN+rVV10": -0.52, "r²SCAN": -0.69, "PBEsol": -0.53, "LDA": -0.52, "HSE06": -0.88, "methods_agree_on_the_sign": "yes"}, "the polar phase's d33 with its plane clamped, in pm/V": {"r²SCAN+rVV10": -1.83, "r²SCAN": -2.37, "PBEsol": -2.04, "LDA": -1.78, "HSE06": -3.05, "methods_agree_on_the_sign": "yes"}, "the tetragonal phase's mean static permittivity": {"r²SCAN+rVV10": -23.1, "r²SCAN": -39.5, "PBEsol": -24.6, "LDA": -7.3, "HSE06": -26.5, "methods_agree_on_the_sign": "yes"}, "the monoclinic phase's mean static permittivity": {"r²SCAN+rVV10": 1.7, "r²SCAN": 1.9, "PBEsol": 3.2, "LDA": 1.6, "HSE06": 1.7, "methods_agree_on_the_sign": "yes"}}, "r²SCAN+rVV10_structure_of_the_polar_phase": {"cell_A": [[10.596, 0.0, 0.0], [0.0, 10.017, 0.0], [0.0, 0.0, 10.112]], "fractional_positions": {"V": "0.9722 0.0103 0.9954; 0.7809 0.5091 0.7404; 0.4830 0.4923 0.4809; 0.5361 0.2262 0.2296", "Hf": "0.9799 0.9919 0.5056; 0.0182 0.7661 0.2540; 0.9930 0.4997 0.5003; 0.0148 0.2594 0.7511; 0.7357 0.7565 0.4979; 0.7417 0.2674 0.5149; 0.4959 0.7316 0.7261; 0.5186 0.7583 0.2518; 0.4777 0.4807 0.0217; 0.5191 0.2645 0.7564; 0.2706 0.9940 0.2485; 0.2349 0.7536 0.0080; 0.2337 0.7670 0.5081; 0.2353 0.2511 0.0028", "Zr": "0.0126 0.7653 0.7627; 0.9867 0.4923 0.9995; 0.0076 0.2556 0.2528; 0.7549 0.9856 0.7499; 0.7657 0.9943 0.2445; 0.7281 0.7431 0.9900; 0.7655 0.4969 0.2559; 0.7375 0.2659 0.9987; 0.4858 0.9756 0.9859; 0.4907 0.0027 0.5011; 0.2656 0.0000 0.7536; 0.2686 0.4972 0.7578; 0.2579 0.4905 0.2585; 0.2312 0.2549 0.4959", "O": "0.8484 0.8511 0.8710; 0.8844 0.8536 0.6240; 0.8621 0.8577 0.3734; 0.9078 0.8789 0.1233; 0.9293 0.5914 0.8222; 0.8184 0.5889 0.5776; 0.9309 0.5986 0.3313; 0.8200 0.5924 0.0782; 0.8557 0.3646 0.8670; 0.9073 0.3574 0.6153; 0.8588 0.3588 0.3736; 0.8884 0.3560 0.1214; 0.9280 0.0924 0.8342; 0.8195 0.0951 0.5844; 0.9244 0.0953 0.3343; 0.8142 0.0937 0.0716; 0.5971 0.8613 0.8624; 0.6341 0.8836 0.6180; 0.6143 0.9015 0.3686; 0.6451 0.8818 0.1156; 0.5648 0.6439 0.5554; 0.6856 0.6662 0.3217; 0.5714 0.6426 0.0850; 0.5933 0.3695 0.9083; 0.6779 0.3764 0.6747; 0.6356 0.3791 0.1522; 0.6739 0.1404 0.8416; 0.5778 0.1606 0.5849; 0.6775 0.1682 0.3290; 0.3480 0.8570 0.8737; 0.3892 0.8736 0.6241; 0.3658 0.8648 0.3753; 0.3974 0.8514 0.1220; 0.4287 0.5939 0.8509; 0.3292 0.6308 0.6152; 0.4311 0.5964 0.3311; 0.3148 0.5860 0.0859; 0.3564 0.3544 0.8826; 0.4220 0.3928 0.6334; 0.3460 0.3867 0.4037; 0.3909 0.3411 0.1471; 0.4314 0.0951 0.8267; 0.3267 0.1058 0.5796; 0.4321 0.1161 0.3256; 0.3152 0.0824 0.0688; 0.0940 0.8975 0.9029; 0.1344 0.8951 0.6393; 0.1123 0.8981 0.3871; 0.1597 0.8684 0.1501; 0.1708 0.6550 0.8402; 0.0724 0.6597 0.5855; 0.1786 0.6534 0.3451; 0.0684 0.6498 0.0880; 0.1092 0.3896 0.8770; 0.1509 0.3931 0.6260; 0.1035 0.3884 0.3748; 0.1367 0.3791 0.1266; 0.1803 0.1618 0.8237; 0.0701 0.1525 0.5794; 0.1791 0.1569 0.3200", "N": "0.6823 0.6185 0.8058; 0.6062 0.4150 0.4195; 0.5658 0.1404 0.0972; 0.0592 0.1256 0.0672"}}, "notes_on_the_results": {"doubts": ["In r²SCAN and HSE06 the polar cell lies 27 to 30% of the way from the pure phase to the tetragonal phase, so its piezoelectric constants can be far from an undistorted one's.", "The polar phase's softest strain has a modulus of 42 GPa in r²SCAN+rVV10, 36 GPa in r²SCAN, 36 GPa in PBEsol, 54 GPa in LDA and 30 GPa in HSE06, so the constants d that involve it are uncertain.", "In every method the tetragonal cell has distorted with the cell's own period, and only 43 to 68% of the Hf and Zr that could have eight bonds keep them. That can halve its permittivity."]}, "run_times": ["one phase's search with PET-MAD, and its r²SCAN+rVV10 relaxations in our DFT code, 6 runs (96 atoms): 1,298 to 5,425 s each on 8 vCPUs (AMD EPYC).", "r²SCAN+rVV10 relaxations and responses to fields and strains, for 3 phases, in our DFT code (96 atoms): 4,370 s on 16 vCPUs (Intel Xeon).", "the phases relaxed again in r²SCAN, in our DFT code, with steps from PET-MAD (96 atoms): 352 s on 8 vCPUs (AMD EPYC).", "r²SCAN relaxations and responses to fields and strains, for 3 phases, in our DFT code (96 atoms): 2,282 s on 16 vCPUs (AMD EPYC).", "the phases relaxed again in PBEsol, in our DFT code, with steps from PET-MAD (96 atoms): 252 s on 8 vCPUs (AMD EPYC).", "PBEsol relaxations and responses to fields and strains, for 3 phases, in our DFT code (96 atoms): 1,738 s on 16 vCPUs (AMD EPYC).", "the phases relaxed again in LDA, in our DFT code, with steps from PET-MAD (96 atoms): 237 s on 8 vCPUs (AMD EPYC).", "LDA relaxations and responses to fields and strains, for 3 phases, in our DFT code (96 atoms): 2,051 s on 16 vCPUs (AMD EPYC).", "HSE06 relaxations and responses to fields and strains, for 3 phases, in our DFT code (96 atoms): 514 s on one H200."]}